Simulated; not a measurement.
{"formula": "PdCu3", "space_group": "Pm-3m", "property": "core-level shift in X-ray photoemission", "of": {"line": "Cu 2p", "reference": "copper, in space group 225"}, "method": {"name": "r²SCAN without spin–orbit coupling, with a core electron lifted to the Fermi level on one atom in a supercell of 64 atoms, and the valence electrons relaxed (ΔSCF). Our own script subtracts the reference crystal's result", "program": "VASP 6.6.1", "known_error": "In our tests on 43 lines of metals it missed the measured shifts by 0.3 eV on average, and Pd's and Pt's in intermetallics were about 0.6 too high."}, "notes": ["A positive shift is a higher binding energy than the reference's. The initial-state part is from the level's depth in the ground state, and the screening part is positive where the hole is screened less well than in the reference. Satellites, vibrations and surfaces are left out.", "The level's depth is from the crystal's own cell, and the screening part from two runs of the supercell with the same settings, with the hole and without. There the hole's atom is a species of its own, and the others may have softer PAW files.", "The reference was calculated at its measured structure."], "structure": {"cell": {"a": 3.673}, "sites": [["Pd", "1a", 0, 0, 0], ["Cu", "3c", 0, 0.5, 0.5]], "relaxed_in": "r²SCAN", "starting_structure": "a measured one from the Crystallography Open Database"}, "values": {"binding_energy_from_the_fermi_level_eV": 932.29, "binding_energy_shift_eV": -0.41, "initial_state_part_eV": -0.5, "screening_part_eV": 0.09, "counted_from": "the Fermi level", "reference_counted_from": "the Fermi level"}, "ground_state": {"method": "r²SCAN", "program": "our DFT code", "energy_above_hull_meV_per_atom": 0, "magnetic_order": "none"}, "run_times": {"this_property": ["VASP, r²SCAN ground state with its core levels, 2 runs: 18 s (1 atom, 26×26×26 k-mesh) and 24 s (4 atoms, 4,394 k-points) on 16 vCPUs (AMD EPYC).", "VASP, r²SCAN ΔSCF core-level binding energy from a ground state and a core-hole run, 2 runs: 3.9 min (27 atoms, 4×4×4 k-mesh) and 10 min (64 atoms, 3×3×3 k-mesh) on 16 vCPUs (AMD EPYC).", "Together these used 4.0 vCPU-hours.", "Its runs, timed or not, include those on its reference."]}}